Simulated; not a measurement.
{"formula": "MnCr2S4", "space_group": "Fd-3m", "property": "relaxed structure and ground state", "method": {"name": "r²SCAN0", "program": "dft", "in_general": "The crystal is relaxed with density functional theory in a plane-wave PAW code, using r²SCAN0, a hybrid of r²SCAN with a quarter of exact exchange, with spin. DFT starts from a learned potential's guess (PET-MAD or PET-OMat) where that lies near the starting structure, and from the starting structure too where the guess goes far. A few collinear magnetic orders are tried wherever a moment survives, and the relaxation keeps the starting symmetry unless such an order lowers it. All this is at 0 K, for perfectly ordered crystals, without zero-point energy, spin–orbit coupling, a Hubbard U or long-range dispersion forces. Here r²SCAN relaxes each crystal first and searches its magnetic orders. r²SCAN0 then relaxes it again on a coarser k-mesh, and its energy is corrected to the usual mesh by the change that r²SCAN shows between the two. In HSE06, where we tested it, that leaves an error of about 2 meV per atom in an insulator, and up to 20 in a metal. Where both functionals give a crystal no moments and a gap of over 0.15 eV, and r²SCAN shows that the coarser mesh displaces its structure, that is corrected in the same way."}, "caution": "Some of these results are doubtful; see the notes after them.", "structure": {"origin_choice": 2, "cell": {"a": 10.159}, "sites": [["Mn", "8a", 0.125, 0.125, 0.125], ["Cr", "16d", 0.5, 0.5, 0.5], ["S", "32e", 0.262, 0.262, 0.262]], "relaxed_in": "r²SCAN0", "starting_structure": "a measured one from the Crystallography Open Database", "before_relaxation": {"space_group": "Fd-3m", "origin_choice": 2, "cell": {"a": 10.11}, "sites": [["Mn", "8a", 0.125, 0.125, 0.125], ["Cr", "16d", 0.5, 0.5, 0.5], ["S", "32e", 0.2613, 0.2613, 0.2613]]}}, "values": {"volume_Å3_per_atom": 18.72, "density_g_per_cm3": 3.64, "formation_energy_eV_per_atom": -1.289, "band_gap_eV": 2.89, "least_direct_gap_eV": 3.56, "magnetic_order": "ferromagnetic", "net_spin_moment_μB_per_formula_unit": 11.0, "largest_atomic_spin_moment_μB": 4.36}, "measured": ["Measured at an unlisted temperature: a = 10.110 Å (Raccah et al., Journal of Applied Physics, 1966; COD 9012044). The relaxed volume is 1.5% larger. In the measured cell, the relaxed fractional coordinates put every atom within 0.02 Å of its measured place."], "notes_on_the_results": {"notes": ["Relaxed MnCr₂S₄: space group Fd-3m, 14 atoms in the primitive cell, 18.72 Å³ per atom, 3.64 g/cm³", "Neighbours: Mn has 4 S at 2.41 Å [MnS₄ tetrahedron]. Cr has 6 S at 2.42 Å [CrS₆ octahedron, angles 84 to 96°]. S has 1 Mn at 2.41 Å and 3 Cr at 2.42 Å. The shortest Cr–Cr distance is 3.59 Å.", "Formation energy: −1.289 eV per atom, from antiferromagnetic δ-Mn (space group Im-3m, not its usual form), antiferromagnetic bcc Cr (space group Im-3m) and orthorhombic S₈ (space group Fddd).", "Magnetism: ferromagnetic, with a net moment of 11.00 μB per formula unit (μ₀M = 0.978 T). The moments within atomic spheres, whose radii are about 0.4 of each atom's shortest bond and so grow with it, are Mn 4.36, Cr 2.95, S −0.08 μB. r²SCAN searched the magnetic orders from eight collinear starts, and its best with opposed spins was then relaxed in r²SCAN0 too. In r²SCAN0 that lies 7.1 meV per Mn or Cr atom above parallel spins. r²SCAN favours opposed spins, so an order that wasn't run in r²SCAN0 may lie lower than either. So that difference isn't given as the energy between orders. In r²SCAN itself, the best order with opposed spins lies 5.0 meV per Mn or Cr atom below parallel spins.", "r²SCAN had relaxed the crystal to 18.42 Å³ per atom.", "In our tests HSE06 gave gaps of over 1 eV to several magnetic chalcogenides of V to Ni that may really be metals. So this one's gap may be false too, and its energy and structure are less sure than usual.", "Band gap (r²SCAN0): 2.89 eV, indirect, from Γ to X. Both edges belong to the majority spin. The least direct gap within one spin is 3.56 eV, at a point near k = (0.78, 0, 0). On this structure r²SCAN's gap is 1.22 eV, and its least direct gap within one spin is 1.55 eV. Here k is in the reciprocal axes of the conventional cell."], "on_the_method": {"caveats": ["In our tests HSE06 gave gaps of over 1 eV to several magnetic chalcogenides of V to Ni that may really be metals. So this one's gap may be false too, and its energy and structure are less sure than usual."]}}, "run_times": {"this_calculation": ["r²SCAN single point, 15 runs (14 atoms, spin-polarised): from 4 s (3×3×3 k-mesh, light settings) to 19 s (6×6×6 k-mesh) on 4 vCPUs (AMD EPYC), summing to 2.1 min.", "r²SCAN relaxation (14 atoms, 4×4×4 k-mesh, spin-polarised, 5 steps): 11 s on 4 vCPUs (AMD EPYC).", "r²SCAN relaxation (14 atoms, 4×4×4 k-mesh, spin-polarised, 4 steps): 12 s on 16 vCPUs (AMD EPYC).", "r²SCAN0 single point, 2 runs (14 atoms, 3×3×3 k-mesh, spin-polarised): 20 to 34 s each on 16 vCPUs (AMD EPYC).", "PBEsol+U single point, 2 runs (14 atoms, 2×2×2 k-mesh, spin-polarised): 4 s each on 4 vCPUs (AMD EPYC).", "r²SCAN0 single point, 2 runs (14 atoms, 3×3×3 k-mesh, spin-polarised): 37 to 57 s each on 16 vCPUs.", "r²SCAN0 relaxation, 2 runs (14 atoms, 3×3×3 k-mesh, spin-polarised, 5 steps): 70 to 76 s each on 16 vCPUs.", "r²SCAN single point with band energies (14 atoms, 6×6×6 k-mesh, bands at 20 k-points, spin-polarised): 8 s on 16 vCPUs (AMD EPYC).", "r²SCAN single point with band energies (14 atoms, 6×6×6 k-mesh, bands at 8 k-points, spin-polarised): 12 s on 4 vCPUs (AMD EPYC).", "r²SCAN0 single point with band energies (14 atoms, 3×3×3 k-mesh, bands at 2 k-points, spin-polarised): 32 s on 16 vCPUs (AMD EPYC).", "Together these used 1.7 vCPU-hours."]}}